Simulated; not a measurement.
{"formula": "K2TiF6", "space_group": "Fm-3m", "property": "spin–orbit splittings at the band edges", "method": {"name": "r²SCAN with spin–orbit coupling", "program": "our DFT code", "known_error": "In our tests on 11 semiconductors with no atom heavier than tellurium, r²SCAN's split-off energies were typically 5% under the measured ones (in Carrier and Wei, arXiv:cond-mat/0403409), while its gaps are usually too narrow, and its spin splittings have had only one test against measurement (Sakano et al., arXiv:1205.3005)."}, "notes": ["The bands, and so the gap, were made self-consistent with spin–orbit coupling, with no atom moved.", "The crystal has an inversion, which with time reversal keeps every level twofold, so no band's spins are split.", "The remaining notes are on the crystal's structure and ground state.", "The gap of a halide in r²SCAN is typically 25 to 35% too narrow, by our tests."], "structure": {"cell": {"a": 8.245}, "sites": [["K", "8c", 0.25, 0.25, 0.25], ["Ti", "4a", 0, 0, 0], ["F", "24e", 0.2265, 0, 0]], "relaxed_in": "r²SCAN", "starting_structure": "a calculated one from the Materials Cloud three-dimensional crystals database, as copied in the data set Massive Atomic Diversity"}, "values": {"r²SCAN_gap_without_the_coupling_eV": 5.62, "r²SCAN_gap_with_the_coupling_eV": 5.61, "valence_top_at": "Γ", "conduction_bottom_at": "X", "valence_spin_splitting_meV": 0, "valence_spin_splitting_coefficient_α_eV_Å": 0, "conduction_spin_splitting_meV": 0, "conduction_spin_splitting_coefficient_α_eV_Å": 0}, "ground_state": {"method": "r²SCAN", "program": "our DFT code", "energy_above_hull_meV_per_atom": 30, "magnetic_order": "none"}, "repeats": [{"of": "a study of the band edges with spin–orbit coupling", "report": ["VASP calculated the crystal again in r²SCAN with spin–orbit coupling, self-consistently and with no atom moved. VASP's levels were taken at the k-points of our DFT code's edges. The bands without the coupling are our DFT code's.", "Band gap with the coupling: 5.60 eV, indirect, from Γ to X. At the valence edge's k-point the direct gap is only 1.5 meV wider.", "Without the coupling, the valence edge at Γ is a threefold level. With it, the second pair of levels there lies under 1 meV lower than the first, and the third 32 meV lower. The closest fit to one threefold level has a split-off energy of 32 meV. That doesn't count as a value, since without the coupling another level lies only 264 meV beyond it, and may be among those pairs.", "Without the coupling, the conduction edge at X has three levels within 141 meV. With it, the second pair of levels there lies 130 meV higher than the first, and the third 158 meV higher. The closest fit to one threefold level has a split-off energy of 38 meV. That doesn't count as a value, since unrelated levels can fit so small an energy by chance.", "The crystal has an inversion, which with time reversal keeps every level twofold, so no band's spins are split."]}], "notes_on_the_results": {"notes": ["Without the coupling, the valence edge at Γ is a threefold level. With it, the second pair of levels there lies under 1 meV lower than the first, and the third 32 meV lower. The closest fit to one threefold level has a split-off energy of 32 meV. That doesn't count as a value, since without the coupling another level lies only 264 meV beyond it, and may be among those pairs.", "Without the coupling, the conduction edge at X has three levels within 141 meV. With it, the second pair of levels there lies 130 meV higher than the first, and the third 157 meV higher. The closest fit to one threefold level has a split-off energy of 38 meV. That doesn't count as a value, since unrelated levels can fit so small an energy by chance.", "The remaining notes are on the crystal's structure and ground state.", "The crystal lies 30 meV per atom above another structure of this formula, a measured one (COD 2310962) in space group P-3m1."]}, "run_times": {"this_property": ["Our DFT code, r²SCAN+SOC single point with band energies (9 atoms, 4×4×4 k-mesh, with a search for the band edges over many further k-points): 6 s on 16 vCPUs (AMD EPYC)."]}}